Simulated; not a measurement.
{"formula": "MgHf3P4", "space_group": "P2/c", "property": "relaxed structure and formation energy", "method": {"name": "r²SCAN", "program": "dft", "known_error": "On compounds other than oxides and halides in our tests, it missed measured formation enthalpies by 0.06 eV per atom and volumes by 1.6% on average. Its competing phases and elements may have used any of our builds. Put on one zero, their energies agreed within 0.13 meV per atom in nine of ten, but about one magnetic run in fifty ended in another state."}, "notes": ["A learned potential took the relaxation's first steps, and DFT finished it. No distortion of lower symmetry was looked for, except any that an order of spins or orbitals brings, so the crystal may be unstable against one.", "The values with spin–orbit coupling rest on a further run, with no atom moved. All the others leave it out.", "The hull is built from a list of measured and predicted phases of these elements, in the same method. Most of those were relaxed by a learned potential and then loosely by DFT, which in a few left the potential's cell as it was.", "In our tests the cohesive energies of 22 transition metals missed by 0.4 eV per atom on average, and a compound carries its elements' errors in proportion.", "The states at the Fermi level are averaged over about 0.1 eV.", "A label such as Hf1 counts that element's sites, in the structure's order.", "The formation energy is relative to hcp Mg, hcp Hf and black P (measured enthalpies usually start from red P or else from white P, which lies higher).", "Our list of phases has no other structure of this formula, so none was compared."], "structure": {"cell": {"a": 6.445, "b": 7.434, "c": 6.412, "beta": 109.47}, "sites": [["Mg", "2e", 0, 0.1162, 0.25], ["Hf", "2e", 0, 0.6213, 0.25], ["Hf", "2f", 0.5, 0.3788, 0.25], ["Hf", "2f", 0.5, 0.8729, 0.25], ["P", "4g", 0.2491, 0.372, 0.4981], ["P", "4g", 0.2516, 0.1276, 0.0023]], "relaxed_in": "r²SCAN", "before_relaxation": {"source": "a calculated one from the Alexandria database", "space_group": "P2/c", "cell": {"a": 6.468, "b": 7.441, "c": 6.419, "beta": 109.5}, "sites": [["Mg", "2e", 0, 0.1152, 0.25], ["Hf", "2e", 0, 0.6199, 0.25], ["Hf", "2f", 0.5, 0.3803, 0.25], ["Hf", "2f", 0.5, 0.8729, 0.25], ["P", "4g", 0.2486, 0.3712, 0.4973], ["P", "4g", 0.2513, 0.1284, 0.0029]]}}, "values": {"formation_energy_eV_per_atom": -1.232, "energy_above_hull_meV_per_atom": 25, "cohesive_energy_eV_per_atom": 5.52, "band_gap_eV": 0.0, "states_at_fermi_level_per_eV_per_atom": 0.32, "unenhanced_sommerfeld_coefficient_mJ_per_K2_per_mol_of_atoms": 0.76, "density_g_per_cm3": 7.84, "volume_Å3_per_atom": 18.1, "magnetic_order": "none", "formation_energy_with_spin_orbit_eV_per_atom": -1.229, "band_gap_with_spin_orbit_eV": 0.0, "states_at_fermi_level_with_spin_orbit_per_eV_per_atom": 0.33, "dimensions_of_bonding": 3, "is_polar": false, "nearest_neighbours_Å": {"Mg–P": 2.6, "Hf–P": 2.61}, "neighbours": {"Mg": "6 P (2 at 2.60, 2 at 2.62 and 2 at 2.65 Å) [MgP₆ octahedron]", "Hf1": "6 P (2 at 2.62, 2 at 2.63 and 2 at 2.64 Å) [HfP₆ octahedron]", "Hf2": "6 P (4 at 2.62 and 2 at 2.63 Å) [HfP₆ octahedron]", "Hf3": "6 P (2 at 2.61, 2 at 2.63 and 2 at 2.64 Å) [HfP₆ octahedron]", "P1": "5 Hf (1 at 2.61, 2 at 2.62 and 2 at 2.63 Å) and 1 Mg at 2.65 Å", "P2": "2 Mg at 2.60 and 2.62 Å and 4 Hf (1 at 2.62, 1 at 2.63 and 2 at 2.64 Å)"}, "shortest_distances_of_other_pairs_Å": {"Mg–Mg": 3.64, "Hf–Hf": 3.67, "Mg–Hf": 3.68}, "lowest_mixture_of_other_formulas": [{"formula": "HfP", "space_group": "P6_3/mmc", "share_of_atoms": 0.75, "formation_energy_eV_per_atom": -1.437, "structure_is_from": "the Materials Project"}, {"formula": "Mg3P2", "space_group": "Ia-3", "share_of_atoms": 0.188, "formation_energy_eV_per_atom": -0.824, "structure_is_from": "the Materials Project"}, {"formula": "MgP4", "space_group": "P2_1/c", "share_of_atoms": 0.062, "formation_energy_eV_per_atom": -0.399, "structure_is_from": "the Materials Project"}], "energy_above_that_mixture_meV_per_atom": 25}, "notes_on_the_results": {"notes": ["Through its 6 P, Mg shares edges with 2 Mg and 10 Hf, and corners with 6 Hf. Through its 6 P, Hf1 shares edges with 4 Mg and 8 Hf, and corners with 6 Hf (Hf–P–Hf 178 to 179°). Through its 6 P, Hf2 shares edges with 2 Mg and 10 Hf, and corners with 4 Mg and 2 Hf (Hf–P–Hf 178°). Through its 6 P, Hf3 shares edges with 4 Mg and 8 Hf, and corners with 2 Mg and 4 Hf (Hf–P–Hf 179°).", "No lower state came from starting with parallel spins."]}, "run_times": {"relaxation_and_ground_state": ["The learned potential PET-MAD, first guess at the structure, which DFT may not use (16 atoms): 26 s on 4 vCPUs (AMD EPYC).", "r²SCAN single point, 2 runs (16 atoms): 20 s (120 k-points, light settings) and 24 s (36 k-points, spin-polarised) on 4 vCPUs (AMD EPYC).", "r²SCAN single point, 3 runs (16 atoms): from 10 s to 14 s (both of those: 120 k-points, spin-polarised, light settings) on 16 vCPUs, summing to 36 s.", "r²SCAN relaxation (16 atoms, 128 k-points, 5 steps): 17 s on 16 vCPUs (AMD EPYC).", "r²SCAN single point with band energies (16 atoms, 160 k-points, bands at 256 k-points): 14 s on 16 vCPUs (AMD EPYC).", "r²SCAN single point with density of states (16 atoms, 72 k-points, 576-point k-mesh for the density of states): 9 s on 16 vCPUs (AMD EPYC).", "r²SCAN+SOC single point with density of states (16 atoms, 72 k-points, 576-point k-mesh for the density of states): 35 s on 16 vCPUs (AMD EPYC).", "Together these used 34 vCPU-minutes."]}}